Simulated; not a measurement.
{"formula": "La4Sb2TeS", "space_group": "Imma", "property": "optical response and colour of a metal", "method": {"name": "r²SCAN+rVV10", "program": "dft", "known_error": "In our tests on 21 metals, its reflectance near 633 nm missed the measured one by 4 percentage points in the median, but by 19 to 28 in copper, TiN and AuAl₂, and in an earlier test by 38 in VN."}, "notes": ["The spectrum is that of independent particles, without local fields or spin–orbit coupling. The free electrons' damping isn't calculated, but taken as 0.1 eV. The transitions between bands are smeared by 0.1 eV, and their lifetimes, which would smooth peaks and dips, are left out.", "A reflectance is a flat surface's at normal incidence, and the colour is that of its mirror reflection in daylight. They and ε are means over polarisations. The film is free-standing and has that mean ε, and the sunlight is AM1.5G. The sphere is far smaller than the wavelength, and a value for a range is a mean over photon energy.", "r²SCAN+rVV10 misplaces the f levels of La, so the transitions from or to them are unreliable.", "The lowest plasmon is taken as the first energy at which ε₁ rises through zero with an ε₂ under 2, or under 5 if that zero is sharp. The strongest peak of energy loss can lie far higher."], "structure": {"cell": {"a": 8.98, "b": 9.006, "c": 12.722}, "sites": [["La", "8h", 0, 0.0041, 0.2571], ["La", "8i", 0.2379, 0.25, 0.4978], ["Sb", "4a", 0, 0, 0], ["Sb", "4c", 0.25, 0.25, 0.25], ["Te", "4d", 0.25, 0.25, 0.75], ["S", "4b", 0, 0, 0.5]], "relaxed_in": "r²SCAN+rVV10", "starting_structure": "a calculated one from the Alexandria database"}, "values": {"unscreened_plasma_energy_of_free_electrons_eV": 3.33, "least_unscreened_plasma_energy_over_polarisations_eV": 3.19, "polarisation_of_plasmon_and_onset": "none, as they are those of the mean ε", "lowest_plasmon_eV": 1.26, "interband_onset_eV": null, "width_of_clear_window_above_plasmon_eV": 0.0, "reflectance_percent": {"450 nm": 32, "550 nm": 31, "633 nm": 28, "650 nm": 27}, "permittivity_at_633_nm": {"ε1": 7.6, "ε2": 5.4}, "interband_ε2": {"0.5 eV": 13, "0.75 eV": 4.4, "1 eV": 1.9, "1.25 eV": 1.1, "1.5 eV": 1.5, "2 eV": 5.4, "3 eV": 8.5, "5 eV": 7.6}, "colour_CIELAB": {"L*": 62, "a*": -1, "b*": -3, "C*": 3}, "sunlight_absorbed_by_an_opaque_piece_percent": 62, "daylight_through_a_10_nm_film_percent": 50, "width_of_hyperbolic_range_eV": 0.0, "absorption_of_a_small_sphere_in_water_um2_per_um3": {"400 to 700 nm": 11, "700 to 1350 nm": 15}, "mean_interband_ε2_from_800_to_2500_nm": 3.3}, "ground_state": {"method": "r²SCAN+rVV10", "program": "dft", "energy_above_hull_meV_per_atom": 61, "magnetic_order": "none"}, "notes_on_the_results": {"notes": ["The free electrons' plasma energy is 3.33 eV (3.4 along a, 3.2 along b and 3.4 along c). With the transitions between bands, the lowest plasmon lies at 1.26 eV, where the mean ε₁ rises through zero and ε₂, with the free electrons' part, is 1.6. By axis, the lowest plasmons are: 1.26 eV along a, 1.26 eV along b and 1.25 eV along c.", "Up to 8 eV, the mean ε₂ of the transitions between bands has a local peak of 8.7 at 3.2 eV. It is already over 1 at 0.3 eV, the lowest energy that is looked at, so no onset is given. It is over 1 at the plasmon, so no clear window, in which it would stay under 1, opens there.", "Between 0.5 and 5 eV, a small sphere of it in water absorbs with its most prominent peak at 1.12 eV, where its cross-section for each volume is 54 μm² per μm³ and ε is −3.6 + 2.2i for the polarisation that absorbs most. The sphere's plasmon needs ε₁ near −3.5 and a small ε₂.", "From 5.97 eV to 6.23 eV, ε₁ is negative for one polarisation and positive for another, and that is the widest of several such stretches. But to count as hyperbolic it has to be larger in size than ε₂ in both, and no such range is 0.05 eV wide. Within that stretch it comes nearest at 6.04 eV, where ε is 0.50 + 7.9i along a, −0.49 + 8.2i along b and 0.24 + 7.3i along c."]}, "run_times": {"this_property": ["r²SCAN+rVV10 single point with independent-particle optics (16 atoms, 5×5×5 k-mesh, 330 bands, k·p interpolation between the k-points): 2.1 min on 16 vCPUs (Intel Xeon)."]}}